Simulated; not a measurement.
{"formula": "La2YAlO", "space_group": "P4/mmm", "property": "optical response and colour of a metal", "method": {"name": "r²SCAN", "program": "dft", "known_error": "In our tests on 21 metals, its reflectance near 633 nm missed the measured one by 4 percentage points in the median, but by 19 to 28 in copper, TiN and AuAl₂, and in an earlier test by 38 in VN."}, "notes": ["The spectrum is that of independent particles, without local fields or spin–orbit coupling. The free electrons' damping isn't calculated, but taken as 0.1 eV. The transitions between bands are smeared by 0.1 eV, and their lifetimes, which would smooth peaks and dips, are left out.", "A reflectance is a flat surface's at normal incidence, and the colour is that of its mirror reflection in daylight. They and ε are means over polarisations. The film is free-standing and has that mean ε, and the sunlight is AM1.5G. The sphere is far smaller than the wavelength, and a value for a range is a mean over photon energy.", "r²SCAN misplaces the f levels of La, so the transitions from or to them are unreliable.", "The lowest plasmon is taken as the first energy at which ε₁ rises through zero with an ε₂ under 2, or under 5 if that zero is sharp. The strongest peak of energy loss can lie far higher. Over 8 eV ε₁ often grazes zero, so the plasmon can be many eV wide, and another zero could have counted. Its energy hasn't been tested against measurement."], "values": {"unscreened_plasma_energy_of_free_electrons_eV": 3.74, "polarisation_of_plasmon_and_onset": "none, as they are those of the mean ε", "lowest_plasmon_eV": 8.68, "interband_onset_eV": null, "reflectance_percent": {"450 nm": 54, "550 nm": 58, "633 nm": 64, "650 nm": 64}, "permittivity_at_633_nm": {"ε1": -9.1, "ε2": 20}, "interband_ε2": {"0.5 eV": 14, "0.75 eV": 31, "1 eV": 26, "1.25 eV": 25, "1.5 eV": 34, "2 eV": 19, "3 eV": 8.9, "5 eV": 5.5}, "plasmonic_quality_−ε1/ε2_at_633_nm": 0.44, "colour_CIELAB": {"L*": 81, "a*": 3, "b*": 4, "C*": 5}, "sunlight_absorbed_by_an_opaque_piece_percent": 42, "daylight_through_a_10_nm_film_percent": 28, "width_of_hyperbolic_range_eV": 0.0, "absorption_of_a_small_sphere_in_water_um2_per_um3": {"400 to 700 nm": 21, "700 to 1350 nm": 4.5}, "mean_interband_ε2_from_800_to_2500_nm": 27}, "structure": {"cell": {"a": 5.06, "c": 4.717}, "sites": [["La", "2e", 0, 0.5, 0.5], ["Y", "1a", 0, 0, 0], ["Al", "1c", 0.5, 0.5, 0], ["O", "1b", 0, 0, 0.5]], "relaxed_in": "r²SCAN", "starting_structure": "a calculated one from the Alexandria database"}, "ground_state": {"method": "r²SCAN", "program": "dft", "energy_above_hull_meV_per_atom": 51, "magnetic_order": "none"}, "notes_on_the_results": {"notes": ["The free electrons' plasma energy is 3.74 eV (3.7 across c and 3.8 along c). The mean ε₁ first rises through zero at 0.57 eV, but with an ε₂ of 28 that is too damped to count as a plasmon. The lowest zero that is sharp, or has little loss, is the plasmon at 8.68 eV.", "Up to 8 eV, the mean ε₂ of the transitions between bands has local peaks of 31 at 0.8 eV, 34 at 1.5 eV and 6.5 at 5.3 eV. It is already over 1 at 0.3 eV, the lowest energy that is looked at, so no onset is given. A clear window, in which it stays under 1 just above the plasmon, is looked for only where the plasmon lies under 5 eV.", "At 633 nm, depending on the polarisation, it reflects 65% across c and 62% along c, a contrast of 2 points by the unrounded values.", "Between 0.5 and 5 eV, a small sphere of it in water absorbs with its most prominent peak at 3.88 eV, where its cross-section for each volume is 72 μm² per μm³ and ε is −2.2 + 4.7i for the polarisation that absorbs most. The sphere's plasmon needs ε₁ near −3.5 and a small ε₂.", "From 4.62 eV to 4.99 eV, ε₁ is negative for one polarisation and positive for another, and that is the widest of several such stretches. But to count as hyperbolic it has to be larger in size than ε₂ in both, and no such range is 0.05 eV wide. Within that stretch it comes nearest at 4.77 eV, where ε is −0.86 + 5.0i across c and 0.89 + 5.2i along c."]}, "run_times": {"this_property": ["r²SCAN single point with independent-particle optics (5 atoms, 490 k-points, 245-point k-mesh for the optics, 86 bands, k·p interpolation between the k-points): 28 s on 4 vCPUs (AMD EPYC)."]}}